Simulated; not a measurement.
{"formula": "ZrTi12Sn3", "space_group": "Pmmm", "property": "Bader charges", "method": {"name": "r²SCAN, with Bader's analysis of the density", "program": "our DFT code", "known_error": "In our tests on over 100 crystals, our DFT code's and VASP's mean charges of an element differed by 0.01 e in the median, and by about 0.3 e at most, in perchlorates, where our DFT code's match a calculation with all the electrons."}, "notes": ["Sites are numbered by element in the order of the structure's list, and are given only where an element's atoms differ by 0.05 e or more.", "A Bader charge is not an oxidation state: in a salt it's usually smaller, and in an alloy it also counts how the atoms share the space.", "Our own script averages the atoms' charges, and gives any maximum of the density on a bond between two like atoms of a non-metal or metalloid to those atoms.", "Electrons between the atoms, as in an electride, count as an atom's unless the density has a maximum there.", "The values leave out spin–orbit coupling.", "The remaining notes are on the crystal's structure and ground state.", "r²SCAN can give a metal moments that are too large, or that the real one lacks, and can choose the wrong order."], "caution": "The crystal's structure or ground state is in some doubt; see the notes after the results.", "values": {"mean_charges_e": {"Zr": -0.29, "Ti": 0.48, "Sn": -1.81}, "charges_of_unlike_sites_e": {"Ti1": 0.35, "Ti2": 0.64, "Ti3": 0.37, "Ti4": 0.59, "Ti5": 0.46}, "mean_basin_volumes_Å3": {"Zr": 22.4, "Ti": 15.3, "Sn": 29.1}}, "structure": {"cell": {"a": 5.294, "b": 5.297, "c": 10.458}, "sites": [["Zr", "1a", 0, 0, 0], ["Ti", "2k", 0.2522, 0.5, 0], ["Ti", "2l", 0.2471, 0.5, 0.5], ["Ti", "2s", 0.5, 0, 0.1317], ["Ti", "2s", 0.5, 0, 0.3773], ["Ti", "4u", 0, 0.2569, 0.2467], ["Sn", "1c", 0, 0, 0.5], ["Sn", "2t", 0.5, 0.5, 0.2533]], "relaxed_in": "r²SCAN", "starting_structure": "a calculated one from the Alexandria database"}, "ground_state": {"method": "r²SCAN", "program": "our DFT code", "energy_above_hull_meV_per_atom": 69, "magnetic_order": "antiferromagnetic", "kind_of_order_is_decided_in_this_method": false}, "notes_on_the_results": {"notes": ["The remaining notes are on the crystal's structure and ground state.", "The magnetic order is undecided, since the lowest states are too close to rank with confidence."]}, "run_times": {"this_property": ["Our DFT code, r²SCAN single point with Bader charges (32 atoms, 160 k-points, spin-polarised): 3.7 min on 16 vCPUs (Intel Xeon)."]}}